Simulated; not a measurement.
{"title": "SiH₂Cl₂(g) + H* → SiH₂Cl* + HCl(g), at a surface Si atom on H-covered 4H-SiC(11-20)", "sort": "exchange with a surface group", "process": "epitaxy on 4H-SiC from the vapour, or its doping, pretreatment or contamination", "equation": "SiH₂Cl₂(g) + H* → SiH₂Cl* + HCl(g)", "surface": "H-covered 4H-SiC(11-20): the unreconstructed a-plane. Each dangling bond bears H. The site is a surface Si atom. In the equation, * marks a group on the surface.", "molecules": ["dichlorosilane"], "series": [{"series": "exchange with a surface group, as the face changes (reaction: SiH₂Cl₂(g) + H* → SiH₂Cl* + HCl(g); crystal: 4H-SiC; cover of the other sites: H)", "what_changes": "the face", "here": "(11-20), at a surface Si atom"}, {"series": "exchange with a surface group, as the reaction changes (crystal: 4H-SiC; face: (11-20); cover of the other sites: H; at a surface Si atom)", "what_changes": "the reaction", "here": "SiH₂Cl₂(g) + H* → SiH₂Cl* + HCl(g)"}], "method": {"slab": "The slab has 5 atomic layers, and was built at the bulk's r²SCAN+rVV10 lattice constants. Its lowest layer is held, as is the underside's ending of H. The top's reconstruction and cover were chosen, and weren't tested against others. For this record DFT relaxed all but the 32 held atoms of the slab's 112 (Si₄₀C₄₀H₃₂), in a periodic cell of 10.65 by 10.07 Å at 90° (1.07 nm²) that is 27.5 Å high. Any DFT that went into making the slab beforehand, as for its lattice constants, was done in our DFT code, another plane-wave PAW code.", "dft": "Plane-wave PAW DFT in VASP 6.6.1, with a cutoff of 500 eV, a 2×2 mesh of k-points shifted from Γ by 0.5 and 0.5 of a step, Gaussian smearing of 0.02 eV and a dipole correction. Each gas is one molecule in a box, at the same cutoff. The PAW datasets are VASP's C_GW_new, Cl_h, H_GW and Si, whose projectors are applied in real space on slabs. Structures were converged on r²SCAN+rVV10's own forces, to 0.03 eV/Å unless a doubt says otherwise, by our optimiser, in which a learned potential only chooses the next point. Each energy is then a single point from a fresh start, with its total moment held at a whole number. Where a closed shell on a slab had orbitals that polarise easily, or a narrow gap, a start with opposed moments was tried too, and a triplet if that won, if the gap was narrow or, in r²SCAN+rVV10, if one atom had filled and empty levels close together. A molecule with a small gap was tried at other total moments. Other methods began from r²SCAN+rVV10's moments, and on a slab kept an open shell's total. The lowest state is given, and that search can miss a lower one. The values in HSE06-D3(BJ), rev-vdW-DF2 and RPBE are such single points on r²SCAN+rVV10's structures, and not those methods' own minima or saddles. RPBE has no dispersion term, so can put a state that dispersion binds, as it does a large adsorbed molecule, far too high. Short launches in RPBE start each run, seed its spins, and print the charges of r²SCAN+rVV10's orbitals, which they then hold still. Their energies and forces, of which VASP can warn, aren't used.", "search": "Paths were searched with the potential PET-MAD (PET-MAD-S 1.6, learned from r²SCAN without spin), with D3(BJ) added. From 2 choices of reacting atoms it relaxed 111 poses with the bonds half made, tried to climb from 16 of them to saddles, and drove the bonds from 10 other starts, and found 25 paths, repeats included. The choices were of these sorts: the two bonds swap partners; the molecule's Si atom gives one of its own H atoms to the leaving group, and takes the surface's. 3 of the lowest paths were then tried in DFT. The record gives one that runs downhill from the gas if there is one, and otherwise the lowest, preferring those without side reactions. Each saddle has a negative curvature in DFT, and was followed down on both sides. A lower path, or another reaction altogether, may exist. Any barrier between the gas and the path's start wasn't searched for in DFT.", "clusters": "A value “on a cluster” is the slab's in HSE06-D3(BJ), plus the named method's less HSE06-D3(BJ)'s on C3H12Cl2Si2, which is cut from each structure around the reacting atoms, with H on its 7 cut bonds. A gas is its own cluster. Those runs are PySCF's, all-electron and scalar-relativistic (X2C), with density fitting and no counterpoise correction. The functionals are in x2c-TZVPPall with added diffuse functions, and the VV10 and rVV10 terms are evaluated on densities that were converged without them. CCSD(T) is on restricted Hartree–Fock orbitals in x2c-TZVPPall, with a frozen core, and without the empty natural orbitals that MP2 and HSE06 hardly fill. MP2 adds those orbitals and the step to x2c-QZVPPall with diffuse functions, without extrapolating. Whatever the cluster leaves out, such as most of a molecule's binding by dispersion, stays the hybrid's. As a test of the cut, the change from r²SCAN+rVV10 to HSE06-D3(BJ) in the barrier differs by 0.10 eV between cluster and slab, or 4% of that value. In six other cases, ωB97M-V's values on a cluster lay a mean 0.07 eV (6%) from its values on the whole slab in our DFT code, mostly binding more, and 0.19 eV (25%) for one adsorption.", "zero_point_terms": "They are harmonic, from the vibrations of 12 atoms at and around the reacting bonds, with all the others held. Each is for r²SCAN+rVV10's own states, and needn't suit a method whose value is between others. DFT's are from central differences of 0.03 Å, which soften the turning of an X–H, so that a free H₂'s or HF's reads up to about 200i cm⁻¹. "}, "known_errors": ["This sort of step hasn't been checked against measurements. Where 17 of our saddles' energies from the gas were set against experiments, mostly for small molecules on silicon and metals, r²SCAN+rVV10 was off by 0.38 eV on average (70% of their mean size), and too low in 16. On the same structures the error was 0.30 eV (55%) in rev-vdW-DF2, 0.28 eV (51%) in RPBE. These checks, and any counts of repeated searches, are from calculations in our DFT code, another code. On our DFT code's structures for 81 cases, VASP's barriers and energies differed from that code's by a mean 0.016 eV in r²SCAN+rVV10 (1.4% of their mean size), by 0.009 eV or less in HSE06-D3(BJ) and RPBE (under 1%), and by 0.031 eV in rev-vdW-DF2 (3%). In the 38 quickest of 64 cases that were repeated whole, r²SCAN+rVV10's values differed by a median 0.013 eV (1%). But three of those searches ended with another path or site, and had values up to fourfold, or 1.5 eV, apart.", "In 94 random steps of this kind, a second search with two to four times the tries found a path more than 0.1 eV lower, or one with no barrier, in 6, where barriers averaged 1.0 eV. Six slower ones hadn't ended, and neither search can find a mechanism that wasn't among its routes.", "In our DFT code, a finer k-mesh moved barriers and reaction energies by under 0.01 eV on average (under 1%), and by 0.17 eV at most.", "Energies are electronic ones, extrapolated to no smearing, with no zero-point, thermal or entropy terms and no spin–orbit coupling. They hold for this slab and coverage, and the slab's size wasn't varied for this case."], "doubts": ["Some of these results are doubtful; see the notes after them."], "reacting_bonds": {"site_and_mechanism": "the molecule's Si atom gives one of its own H atoms to the leaving group, and takes the surface's", "bonds_to_form": ["Si113–Si9", "Si113–H111", "H116–Cl114"], "bonds_to_break": ["Si113–Cl114", "Si113–H116", "Si9–H111"]}, "outcome": "Two saddles were found on the path.", "values": [{"quantity": "barrier", "definition": "The energy of saddle 2 less that of the path's start. It's the path's largest rise from a minimum to a later saddle.", "eV": {"r²SCAN+rVV10": 2.7, "CCSD(T) on a cluster": 2.9, "HSE06-D3(BJ)": 2.57, "rev-vdW-DF2": 2.51, "RPBE": 2.84, "ωB97M-V on a cluster": 2.84}, "agreement": "The slab's 3 methods with dispersion span 0.19 eV, or 7% of r²SCAN+rVV10's value.", "zero_point_term_to_add_eV": {"r²SCAN+rVV10": -0.11}}, {"quantity": "saddle's energy from the gas", "definition": "The energy of saddle 2 less that of the reactants apart. It's negative where the saddle lies below the gas's level.", "eV": {"r²SCAN+rVV10": 2.39, "CCSD(T) on a cluster": 2.51, "HSE06-D3(BJ)": 2.16, "rev-vdW-DF2": 2.19, "RPBE": 3.0, "ωB97M-V on a cluster": 2.45}, "agreement": "The slab's 3 methods with dispersion agree on the sign, and span 0.23 eV, or 10% of r²SCAN+rVV10's value. RPBE, without dispersion, has the same sign as r²SCAN+rVV10.", "zero_point_term_to_add_eV": {"r²SCAN+rVV10": -0.1}}, {"quantity": "reverse barrier", "definition": "The energy of saddle 2 less that of the path's end. It's the largest such rise on the way back from the path's end.", "eV": {"r²SCAN+rVV10": 1.72, "CCSD(T) on a cluster": 1.97, "HSE06-D3(BJ)": 1.78, "rev-vdW-DF2": 1.65, "RPBE": 1.74, "ωB97M-V on a cluster": 1.87}, "agreement": "The slab's 3 methods with dispersion span 0.13 eV, or 8% of r²SCAN+rVV10's value.", "zero_point_term_to_add_eV": {"r²SCAN+rVV10": -0.06}}, {"quantity": "largest rise", "definition": "Each method's own largest rise from one state to a later one, between the reactants and the products, among the states that it calculated. In r²SCAN+rVV10 it's from the path's start to saddle 2.", "eV": {"r²SCAN+rVV10": 2.7, "CCSD(T) on a cluster": 2.9, "HSE06-D3(BJ)": 2.57, "rev-vdW-DF2": 2.51, "RPBE": 3.0, "ωB97M-V on a cluster": 2.84}, "agreement": "The slab's 3 methods with dispersion span 0.19 eV, or 7% of r²SCAN+rVV10's value.", "zero_point_term_to_add_eV": {"r²SCAN+rVV10": -0.11}}, {"quantity": "adsorption energy", "definition": "The energy of the path's start less that of the reactants apart. It's negative where the gas binds, before it reacts. Only places near the reacting sites were searched.", "eV": {"r²SCAN+rVV10": -0.31, "CCSD(T) on a cluster": -0.39, "HSE06-D3(BJ)": -0.42, "rev-vdW-DF2": -0.32, "RPBE": 0.16, "ωB97M-V on a cluster": -0.39}, "agreement": "The slab's 3 methods with dispersion agree on the sign, and span 0.11 eV, or 35% of r²SCAN+rVV10's value. RPBE, without dispersion, has the opposite sign to r²SCAN+rVV10.", "zero_point_term_to_add_eV": {"r²SCAN+rVV10": 0.01}}, {"quantity": "reaction energy", "definition": "The energy of the products apart less that of the reactants apart. It's negative where the step releases energy. The surface after was relaxed from this path's end, and may not be in its lowest form.", "eV": {"r²SCAN+rVV10": 0.94, "CCSD(T) on a cluster": 0.8, "HSE06-D3(BJ)": 0.67, "rev-vdW-DF2": 0.82, "RPBE": 1.25, "ωB97M-V on a cluster": 0.84}, "agreement": "The slab's 3 methods with dispersion agree on the sign, and span 0.27 eV, or 29% of r²SCAN+rVV10's value. RPBE, without dispersion, has the same sign as r²SCAN+rVV10.", "zero_point_term_to_add_eV": {"r²SCAN+rVV10": -0.07}}, {"quantity": "reaction energy before anything leaves", "definition": "The energy of the path's end less that of the reactants apart.", "eV": {"r²SCAN+rVV10": 0.67, "CCSD(T) on a cluster": 0.55, "HSE06-D3(BJ)": 0.38, "rev-vdW-DF2": 0.55, "RPBE": 1.26, "ωB97M-V on a cluster": 0.58}, "agreement": "The slab's 3 methods with dispersion agree on the sign, and span 0.29 eV, or 43% of r²SCAN+rVV10's value. RPBE, without dispersion, has the same sign as r²SCAN+rVV10.", "zero_point_term_to_add_eV": {"r²SCAN+rVV10": -0.04}}, {"quantity": "desorption energy of what leaves", "definition": "The energy of the products apart less that of the path's end. It includes the surface's relaxation afterwards, and no barrier to it was searched for.", "eV": {"r²SCAN+rVV10": 0.27, "CCSD(T) on a cluster": 0.25, "HSE06-D3(BJ)": 0.29, "rev-vdW-DF2": 0.27, "RPBE": -0.02, "ωB97M-V on a cluster": 0.26}, "agreement": "The slab's 3 methods with dispersion agree on the sign, and span 0.02 eV, or 7% of r²SCAN+rVV10's value.", "zero_point_term_to_add_eV": {"r²SCAN+rVV10": -0.04}}], "rate_constants": {"about": "log₁₀ of rates in s⁻¹ over one saddle at one site, by harmonic transition-state theory. Each takes its method's energies, and r²SCAN+rVV10's quantum vibrations of the atoms that the zero-point terms cover, with those under 50 cm⁻¹ raised to that. The spread is that of the methods with dispersion. It isn't the whole error, since tunnelling, other paths, anharmonic motion and the other atoms' entropy are left out. None is given where a barrier is too low for the theory, or from a molecule that the method binds by under 3kT. They haven't been checked against measurements, and aren't rates of growth or etching.", "tables": [{"of": "From the gas over saddle 2. It's for a free site and an ideal gas at 1 Torr, and holds while adsorbed molecules mostly desorb again. None is given where they would mostly fill the site.", "rates": [{"celsius": 1100, "log10_per_second": {"r²SCAN+rVV10": -5.5, "CCSD(T) on a cluster": -5.9, "HSE06-D3(BJ)": -4.6, "rev-vdW-DF2": -4.7, "RPBE": -7.7, "ωB97M-V on a cluster": -5.7}, "spread_in_decades": 1.3}, {"celsius": 1350, "log10_per_second": {"r²SCAN+rVV10": -4.0, "CCSD(T) on a cluster": -4.4, "HSE06-D3(BJ)": -3.3, "rev-vdW-DF2": -3.4, "RPBE": -5.9, "ωB97M-V on a cluster": -4.2}, "spread_in_decades": 1.1}, {"celsius": 1600, "log10_per_second": {"r²SCAN+rVV10": -2.9, "CCSD(T) on a cluster": -3.2, "HSE06-D3(BJ)": -2.3, "rev-vdW-DF2": -2.4, "RPBE": -4.5, "ωB97M-V on a cluster": -3.0}, "spread_in_decades": 0.9}]}, {"of": "From the path's start over saddle 2. The molecule can desorb instead, so this doesn't rank gases by how readily they react.", "rates": [{"celsius": 1100, "log10_per_second": {"r²SCAN+rVV10": null, "CCSD(T) on a cluster": 3.1, "HSE06-D3(BJ)": 4.3, "rev-vdW-DF2": null, "RPBE": null, "ωB97M-V on a cluster": 3.3}}]}]}, "notes": ["HSE06-D3(BJ)'s exact exchange is on VASP's coarser grid (PRECFOCK = Fast). "], "states": {"about": "All of these are r²SCAN+rVV10's, unless a key names another method. An atom's number is its place in the cell, and a bonded neighbour is any atom within about 1.3 times the sum of the covalent radii, which at a saddle can be a mere contact. Energies count from the surface before the step, with any arriving gas far away. An imaginary wavenumber is from DFT's curvature along a direction that the optimiser's model gave, so its size is roughly a lower limit. Stiff vibrations are the harmonic ones above 1300 cm⁻¹, of the atoms around the reacting bonds alone. A slab's gap and edges are those of the whole thin slab at its k-points, surface states and underside included, so they aren't the material's own. Those points omit Γ, so they can overstate even the slab's gap, and serve only to compare states. Where a molecule has no bound empty level, its LUMO is a state of its box. The dipole is the whole cell's, and is positive where its positive end is on top. Bader's charges are from VASP's smooth valence density, in basins that critic2 found, and in tests lay up to 0.23 e from those of our DFT code (about 6% of Si's, and 10% of H's). ", "in_order": [{"state": "the surface before the step", "is": "a minimum", "lengths_Å": {"Si9–H111": 1.49}, "stiff_vibrations_per_cm": [2160, 3018, 3036], "bonded_neighbours_Å": {"Si9": "H111 1.49, C8 1.87, C11 1.87, C23 1.88", "H111": "Si9 1.49"}, "bader_charges_e": {"Si9": 2.73, "H111": -0.66}, "gap_eV": {"r²SCAN+rVV10": 3.95, "HSE06-D3(BJ)": 4.53}, "band_edges_from_the_vacuum_eV": {"r²SCAN+rVV10": {"highest_filled": -5.6, "lowest_empty": -1.64}, "HSE06-D3(BJ)": {"highest_filled": -5.99, "lowest_empty": -1.46}}, "dipole_e_Å": 0.0}, {"state": "the arriving gas", "is": "a molecule of SiH₂Cl₂", "lengths_Å": {"H116–Cl114": 2.87, "Si113–Cl114": 2.04, "Si113–H116": 1.47}, "stiff_vibrations_per_cm": [2264, 2277], "bonded_neighbours_Å": {"Si113": "H117 1.47, H116 1.47, Cl115 2.04, Cl114 2.04", "Cl114": "Si113 2.04", "H116": "Si113 1.47"}, "bader_charges_e": {"Si113": 2.76, "Cl114": -0.76, "H116": -0.62}, "homo_lumo_gap_eV": {"r²SCAN+rVV10": 7.41, "HSE06-D3(BJ)": 8.05}}, {"state": "the path's start", "is": "a minimum", "energy_eV": -0.31, "lengths_Å": {"Si113–Si9": 4.35, "Si113–H111": 3.08, "H116–Cl114": 2.87, "Si113–Cl114": 2.04, "Si113–H116": 1.47, "Si9–H111": 1.49}, "stiff_vibrations_per_cm": [2162, 2266, 2281, 3028, 3033], "bonded_neighbours_Å": {"Si9": "H111 1.49, C8 1.86, C11 1.87, C23 1.88", "H111": "Si9 1.49", "Si113": "H116 1.47, H117 1.47, Cl114 2.04, Cl115 2.04", "Cl114": "Si113 2.04", "H116": "Si113 1.47"}, "bader_charges_e": {"Si9": 2.73, "H111": -0.66, "Si113": 2.76, "Cl114": -0.75, "H116": -0.62, "sum over the atoms from the gas": 0.0}, "gap_eV": {"r²SCAN+rVV10": 3.95, "HSE06-D3(BJ)": 4.52}, "dipole_e_Å": 0.13}, {"state": "saddle 1", "is": "a saddle", "energy_eV": 2.19, "lengths_Å": {"Si113–Si9": 3.09, "Si113–H111": 1.62, "H116–Cl114": 2.11, "Si113–Cl114": 3.42, "Si113–H116": 1.5, "Si9–H111": 1.68}, "angles_deg": {"Cl114–Si113–Si9": 87, "H116–Si113–Si9": 87, "H111–Si9–Si113": 20, "Cl114–Si113–H111": 104, "H116–Si113–H111": 107, "Si9–H111–Si113": 140, "Si113–Cl114–H116": 16, "Si113–H116–Cl114": 142}, "stiff_vibrations_per_cm": [1769, 1958, 2245, 2946, 3033], "bonded_neighbours_Å": {"Si9": "H111 1.68, C8 1.81, C23 1.83, C11 1.84", "H111": "Si113 1.62, Si9 1.68", "Si113": "H117 1.48, H116 1.50, H111 1.62, Cl115 2.04", "Cl114": "none", "H116": "Si113 1.50"}, "bader_charges_e": {"Si9": 2.7, "H111": -0.73, "Si113": 2.5, "Cl114": -0.75, "H116": -0.47}, "gap_eV": {"r²SCAN+rVV10": 2.11, "HSE06-D3(BJ)": 2.86}, "dipole_e_Å": -0.67}, {"state": "intermediate 1", "is": "a minimum", "energy_eV": 2.01, "lengths_Å": {"Si113–Si9": 3.15, "Si113–H111": 1.75, "H116–Cl114": 1.36, "Si113–Cl114": 3.51, "Si113–H116": 2.15, "Si9–H111": 1.58}}, {"state": "saddle 2", "is": "a saddle", "energy_eV": 2.39, "lengths_Å": {"Si113–Si9": 2.47, "Si113–H111": 1.58, "H116–Cl114": 1.34, "Si113–Cl114": 3.54, "Si113–H116": 2.21, "Si9–H111": 1.87}, "angles_deg": {"Cl114–Si113–Si9": 95, "H116–Si113–Si9": 92, "H111–Si9–Si113": 40, "Cl114–Si113–H111": 144, "H116–Si113–H111": 140, "Si9–H111–Si113": 91, "Si113–Cl114–H116": 6, "Si113–H116–Cl114": 170}, "imaginary_wavenumber_per_cm": 304, "stiff_vibrations_per_cm": [1813, 2127, 2161, 3029, 3031], "bonded_neighbours_Å": {"Si9": "C8 1.85, C11 1.85, C23 1.88, H111 1.87, Si113 2.47", "H111": "Si113 1.58, Si9 1.87", "Si113": "H117 1.49, H111 1.58, Cl115 2.08, Si9 2.47", "Cl114": "H116 1.34", "H116": "Cl114 1.34"}, "bader_charges_e": {"Si9": 2.55, "H111": -0.73, "Si113": 1.57, "Cl114": -0.4, "H116": 0.28}, "gap_eV": {"r²SCAN+rVV10": 3.09, "HSE06-D3(BJ)": 3.72}, "dipole_e_Å": -0.47}, {"state": "the path's end", "is": "a minimum", "energy_eV": 0.67, "lengths_Å": {"Si113–Si9": 2.37, "Si113–H111": 1.48, "H116–Cl114": 1.29, "Si113–Cl114": 4.71, "Si113–H116": 3.57, "Si9–H111": 3.28}, "stiff_vibrations_per_cm": [2204, 2217, 2782, 3018, 3022], "bonded_neighbours_Å": {"Si9": "C8 1.87, C11 1.88, C23 1.89, Si113 2.37", "H111": "Si113 1.48", "Si113": "H117 1.48, H111 1.48, Cl115 2.09, Si9 2.37", "Cl114": "H116 1.29", "H116": "Cl114 1.29"}, "bader_charges_e": {"Si9": 2.33, "H111": -0.63, "Si113": 1.72, "Cl114": -0.34, "H116": 0.32}, "gap_eV": {"r²SCAN+rVV10": 3.87, "HSE06-D3(BJ)": 4.49}, "dipole_e_Å": -0.26}, {"state": "the surface after the step", "is": "a minimum", "lengths_Å": {"Si113–Si9": 2.37, "Si113–H111": 1.48, "Si9–H111": 3.26}, "stiff_vibrations_per_cm": [2199, 2210, 3020, 3023], "bonded_neighbours_Å": {"Si9": "C8 1.87, C11 1.88, C23 1.89, Si113 2.37", "H111": "Si113 1.48", "Si113": "H117 1.48, H111 1.48, Cl115 2.07, Si9 2.37"}, "bader_charges_e": {"Si9": 2.3, "H111": -0.63, "Si113": 1.75}, "gap_eV": {"r²SCAN+rVV10": 3.9, "HSE06-D3(BJ)": 4.52}, "band_edges_from_the_vacuum_eV": {"r²SCAN+rVV10": {"highest_filled": -5.94, "lowest_empty": -2.04}, "HSE06-D3(BJ)": {"highest_filled": -6.36, "lowest_empty": -1.84}}, "dipole_e_Å": -0.21}, {"state": "the leaving gas", "is": "a molecule of HCl", "lengths_Å": {"H116–Cl114": 1.28}, "stiff_vibrations_per_cm": [2970], "bonded_neighbours_Å": {"Cl114": "H116 1.28", "H116": "Cl114 1.28"}, "bader_charges_e": {"Cl114": -0.29, "H116": 0.29}, "homo_lumo_gap_eV": {"r²SCAN+rVV10": 7.79, "HSE06-D3(BJ)": 8.31}}]}, "structures": {"about": "Positions in Å of the reacting groups and the atoms that hold them, with the vacuum along +z. The slab is periodic in its plane, so two bonded atoms may be printed a cell apart. The minima and saddles are r²SCAN+rVV10's.", "the path's start": "C8 6.19 4.39 13.31; Si9 4.45 5.05 13.33; C11 4.46 6.92 13.32; C23 3.55 4.41 11.81; H111 3.75 4.58 14.57; Si113 4.18 4.19 17.59; Cl114 6.12 4.07 16.98; Cl115 3.12 2.57 16.94; H116 3.58 5.41 17.03; H117 4.16 4.18 19.06", "saddle 1": "C8 6.20 4.38 13.31; Si9 4.53 5.09 13.20; C11 4.45 6.92 13.32; C23 3.54 4.40 11.82; H111 3.76 4.56 14.60; Si113 4.05 4.44 16.19; Cl114 7.33 3.47 16.34; Cl115 2.78 5.86 16.90; H116 5.54 4.58 16.37; H117 3.45 3.10 16.38", "saddle 2": "C8 6.22 4.38 13.28; Si9 4.50 5.08 13.34; C11 4.47 6.94 13.32; C23 3.55 4.41 11.86; H111 2.97 5.01 14.41; Si113 3.85 4.66 15.68; Cl114 7.10 3.74 16.73; Cl115 3.52 6.40 16.76; H116 5.91 4.04 16.20; H117 2.80 3.68 16.09", "the path's end": "C8 6.20 4.39 13.31; Si9 4.46 5.06 13.36; C11 4.46 6.93 13.32; C23 3.55 4.40 11.84; H111 2.54 5.40 15.99; Si113 3.71 4.59 15.56; Cl114 7.72 2.54 16.94; Cl115 5.30 5.29 16.72; H116 6.83 3.48 16.87; H117 3.49 3.19 16.00"}, "notes_on_the_results": {"doubts": ["Another proposed path, which might be lower, came to nothing in DFT. It reacted in another way first."]}, "run_times": ["relaxations with the learned potential PET-MAD and D3(BJ) (112 atoms): 33 s on 8 vCPUs (AMD EPYC).", "search for the step's paths with the learned potential PET-MAD and D3(BJ) (117 atoms): 2,379 s on 16 vCPUs (Intel Xeon).", "single points of a molecule or a capped cluster in HSE06-D3(BJ), ωB97M-V, r²SCAN+rVV10, in a triple-zeta basis, in PySCF, 8 runs (2 to 19 atoms): 9 to 137 s each on 8 vCPUs (AMD EPYC, Intel Xeon).", "CCSD(T) of a molecule or a capped cluster in a triple-zeta basis, with MP2 in a quadruple-zeta one, in PySCF, 4 runs (2 to 17 atoms): 7 to 182 s each on 8 vCPUs (AMD EPYC, Intel Xeon).", "CCSD(T) of a molecule or a capped cluster in a triple-zeta basis, with MP2 in a quadruple-zeta one, in PySCF, 4 runs (19 atoms): 265 to 328 s each on 16 vCPUs (AMD EPYC)."]}